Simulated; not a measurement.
{"formula": "BaSrPtSi", "space_group": "R3m", "property": "electric field gradients and quadrupole couplings", "method": {"name": "r²SCAN+rVV10", "program": "dft", "known_error": "These runs use's own PAW data, which differ from the ground state's."}, "notes": ["The gradients are for atoms at rest. Vzz is the tensor's principal value of largest size. A coupling is the size of eQVzz/h, for the isotope's tabulated quadrupole moment Q (Stone, IAEA, INDC(NDS)-0833, 2021).", "Spin–orbit coupling is left out, which can move the gradients at and beside Pt. In our tests it moved some heavy elements' by next to nothing, and Bi's in Bi₂Se₃ by over half.", "We haven't compared a gradient at Pt with measurement, so the known error doesn't cover it."], "caution": "Some of these results are doubtful; see the notes after them.", "values": {"sites": {"Ba": {"Vzz_1e21_V_per_m2": -10.3, "asymmetry": 0.0, "isotope": "137Ba", "quadrupole_coupling_size_MHz": 59.0, "highest_NQR_line_MHz": 29.5}, "Sr": {"Vzz_1e21_V_per_m2": -0.76, "asymmetry": 0.0, "isotope": "87Sr", "quadrupole_coupling_size_MHz": 5.63, "highest_NQR_line_MHz": 0.938}, "Pt": {"Vzz_1e21_V_per_m2": 29.7, "asymmetry": 0.0, "Vzz_axis": "along c"}, "Si": {"Vzz_1e21_V_per_m2": 0.48, "asymmetry": 0.0}}}, "structure": {"cell": {"a": 4.284, "c": 25.7}, "sites": [["Ba", "3a", 0, 0, 0], ["Sr", "3a", 0, 0, 0.1663], ["Pt", "3a", 0, 0, 0.4201], ["Si", "3a", 0, 0, 0.7536]], "relaxed_in": "r²SCAN+rVV10", "starting_structure": "a calculated one from the Alexandria database"}, "ground_state": {"method": "r²SCAN+rVV10", "program": "dft", "energy_above_hull_meV_per_atom": 88, "magnetic_order": "none"}, "notes_on_the_results": {"notes": ["By Löwdin's projections in the DFT code, Pt's d orbitals hold 9.03 electrons, and dxy + dx²−y² − (dxz + dyz)/2 − dz² is −0.12, with z along the axis of Vzz. These counts move charge from anions to cations, so they compare only between sites with like neighbours, and to about 0.03 electron. A positive imbalance makes Vzz more positive, but uneven p orbitals, which aren't counted, often outweigh it.", "The gradient at Pt is what is left of large parts that cancel.", "At Ba, Sr and Si, a coarser mesh of k-points may change the gradient by up to a quarter, or by 0.04 × 10²¹ V/m² where it is small."]}, "run_times": {"this_property": ["r²SCAN+rVV10 single point with electric field gradients (4 atoms, 8,788 k-points): 5.8 min on 4 vCPUs (Intel Xeon).", "r²SCAN+rVV10 single point with electric field gradients on a coarser k-mesh as a check (4 atoms, 3,200 k-points): 50 s on 4 vCPUs (Intel Xeon).", "r²SCAN+rVV10 single point (4 atoms, 2,000 k-points): 36 s on 4 vCPUs (AMD EPYC).", "Together these used 29 vCPU-minutes."]}}